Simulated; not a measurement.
{"molecule": "ZrCl2Br2", "what": "How dibromodichlorozirconium ionises, takes up an electron and breaks into ions, in the gas", "formula": "Br2Cl2Zr", "about": "Each species is calculated as one molecule in vacuum, in its lowest form found. Molecules are chosen to fill series, and some have never been made.", "series": ["The ions of MCl2Br2, in the gas", "The ions of ZrCl2X2, in the gas", "The ions of ZrClₙBr2, in the gas", "The ions of ZrCl₄₋ₙBrₙ, in the gas", "The ions of ZrCl2Brₙ, in the gas", "Ions by the loss of Cl from MCl2Br2, in the gas", "Ions by the loss of Cl from ZrCl2X2, in the gas", "Ions by the loss of Cl from ZrCl₄₋ₙBrₙ, in the gas", "Ions by the loss of Cl from ZrCl2Brₙ, in the gas", "Ions by the loss of Br from MCl2Br2, in the gas", "Ions by the loss of X from ZrCl2X2, in the gas", "Ions by the loss of Br from ZrClₙBr2, in the gas", "Ions by the loss of Br from ZrCl₄₋ₙBrₙ, in the gas"], "method": {"program": "PySCF 2.15.1, with density fitting. Our own code converges most of its orbitals, by direct minimisation, moves the atoms, and does some of its sums in a faster order.", "structures": "Relaxed in ωB97X-D3(BJ) and def2-TZVP (def2-SVP on C and H past 12 atoms), with core potentials beyond Kr, and with diffuse s and p functions for an anion. Differences of its forces gave the harmonic vibrations. Hirshfeld's charges and spins rest on spherical, spin-restricted Hartree–Fock atoms in their ground configurations, with fractional fillings.", "search": "A neutral's shapes, conformers and spins were searched with the learned potential OrbMol-v2, and then with DFT. Each ion was relaxed in its likely spins, first in def2-SVP, from the neutral's structure, from forms that the potential proposed and, with up to 8 atoms, from stretched and bent ones. It's the lowest form that any start reached, even if its bonds changed. Other isomers weren't searched for, and may lie lower.", "energies": "Differences of single points on those structures, with all electrons and scalar relativity (X2C), in x2c-TZVPPall with diffuse s, p and d functions (on H, x2c-TZVPall with a diffuse s). Each electronic state is the lowest found in ωB97X-D3(BJ), and the other methods start from it. Open shells are unrestricted, and so is a singlet where that was found to lower it. The main method is ωB97M-V, whose VV10 term is added after convergence, and B2GP-PLYP is a double hybrid. Each species has the spin that is lowest in ωB97M-V, unless all three other functionals put another lower. PBE0, and r²SCAN more so, tend to spread a hole or an extra electron too widely, which makes such ions too stable. An anion counts only if it holds its electron, in ωB97M-V and at its own structure, since the energy of one that doesn't depends on the basis.", "CCSD(T)": "On BHandHLYP's determinant of the same state, in x2c-QZVPPall with diffuse s to f functions (on H, x2c-TZVPPall with diffuse s and p). The empty orbitals are cut to the natural ones with fillings over about 10⁻⁴, and MP2 adds the rest. The valence is correlated, with the outer core of groups 1 to 12 and the filled d shell of groups 13 and 14. It isn't extrapolated to a complete basis.", "shared_terms": "Every method's value includes the same spin–orbit shift, from two-component X2C with Boettger's screening, in a split-valence basis, with 30% exact and 70% non-collinear Slater exchange, whose spin part is scaled where a transition metal's spin would otherwise change. In tests that scaling itself lowered a state by up to 0.14 eV (2% of an ionisation energy), and which states had it isn't recorded. The shift can also miss much of a degenerate level's lowering, which matters most in small radicals of heavy metals. Adiabatic values and thresholds are for 0 K, with the same unscaled zero-point energies. Vertical ones have none. An affinity is positive where the anion lies below the neutral.", "neutrals_whose_search_was_refined_in_PBE0-D3(BJ)_in_dft": ["ZrCl2Br"]}, "checks_against_measurements": ["On 24 measured vertical ionisation energies of transition metals' compounds (d⁰ and d¹⁰ halides and oxides, metallocenes and two carbonyls), ωB97M-V is off by a mean of 0.22 eV (2.3%), which passes the limit of 5% that was set beforehand, as do its trends. Its mean signed error is -0.7%, and its largest is 0.64 eV. Its differences between related molecules are 32% off, and 27 of the 30 that are clearly not zero have the right sign. The other methods' mean errors are PBE0-D3(BJ) 3.5% on 24, r²SCAN-D4 4.2% on 24, B2GP-PLYP-D3(BJ) 4.2% on 24, CCSD(T) 1.6% on 16.", "On 23 measured adiabatic ionisation energies of transition metals' compounds (small oxides, carbonyls, Cp compounds and three monofluorides), ωB97M-V is off by a mean of 0.22 eV (2.9%), which passes the limit of 5% that was set beforehand, as do its trends. It had no case like this one, so this counts as unchecked.", "On 36 measured adiabatic electron affinities of transition metals' compounds (mostly oxides and carbonyls, with only two halides), ωB97M-V is off by a mean of 0.20 eV (9.8%), which passes the limit of 12% that was set beforehand, as do its trends. It had no case like this one, so this counts as unchecked.", "On 14 measured vertical detachment energies (two thirds of them of metal halides' closed-shell anions), ωB97M-V is off by a mean of 0.13 eV (2.7%), but that is too few to judge. It gave no value for 1 more. Its mean signed error is -2.0%, and its largest is 0.22 eV. Its differences between related molecules are 17% off, and 5 of the 5 that are clearly not zero have the right sign. The other methods' mean errors are PBE0-D3(BJ) 11.1% on 14, r²SCAN-D4 15.0% on 14, B2GP-PLYP-D3(BJ) 5.4% on 14, CCSD(T) 1.2% on 14.", "On 16 measured thresholds of dissociative ionisation (of halomethanes, three hydrides and three carbonyls), ωB97M-V is off by a mean of 0.25 eV (2.1%), which passes the limit of 3% that was set beforehand, as do its trends. It had no case like this one, so this counts as unchecked.", "Vertical affinities and the other thresholds have no check of their own."], "check_of_the_search": "120 of these molecules, of up to 25 atoms, were drawn at random and calculated again from other starts, with twice the search. Of 63 main-group ones, 59 kept their ionisation energies and adiabatic affinity within 0.05 eV (about 0.5% of an ionisation energy), and in 1 a value changed by over 0.2 eV or only one search found the ion. Of 57 with a transition metal, 54 kept their ionisation energies and adiabatic affinity within 0.05 eV (about 0.5% of an ionisation energy), and in none a value changed by over 0.2 eV or only one search found the ion.", "check_in_a_second_code": "Psi4 1.11 repeated ωB97M-V's single points for 56 small molecules drawn at random, from its own first guess and with no search for the electronic state. Of 99 adiabatic ionisation energies and affinities, 88 agree within 0.02 eV (about 0.2% of an ionisation energy, or 1% of an affinity), and 9 differ by over 0.1 eV. In 8 of those Psi4's total energies are the higher, as they would be if it stopped in a higher state. The median difference is 0.3 meV. ", "doubts": ["Some of these results are doubtful; see the notes after them."], "ionisation": {"vertical_ionisation_energy": {"eV": {"ωB97M-V": 11.02, "PBE0-D3(BJ)": 10.69, "r²SCAN-D4": 10.51, "B2GP-PLYP-D3(BJ)": 10.91, "CCSD(T)": 11.05}, "agreement": "They agree on its sign, and span 0.54 eV (5% of ωB97M-V's).", "of_which_eV": {"spin–orbit": -0.11}}, "adiabatic_ionisation_energy": {"eV": {"ωB97M-V": 10.45, "PBE0-D3(BJ)": 10.31, "r²SCAN-D4": 10.31, "B2GP-PLYP-D3(BJ)": 10.46, "CCSD(T)": 10.56}, "agreement": "They agree on its sign, and span 0.25 eV (2% of ωB97M-V's).", "of_which_eV": {"zero-point": 0.0, "spin–orbit": -0.02}}, "the_ion's_relaxation_from_the_neutral's_structure_in_ωB97M-V_eV": -0.66, "the_orbital_that_is_emptied_in_ωB97M-V": {"percent_on": {"Br 4p": 94, "Cl 3p": 5}, "rms_radius_Å": 2.4, "without_that_electron_it_is_a": "doublet"}}, "attachment": {"vertical_electron_affinity": {"eV": {"ωB97M-V": 1.3, "PBE0-D3(BJ)": 1.23, "r²SCAN-D4": 1.06, "B2GP-PLYP-D3(BJ)": 1.09, "CCSD(T)": 1.15}, "agreement": "They agree on its sign, and span 0.24 eV (18% of ωB97M-V's).", "of_which_eV": {"spin–orbit": 0.01}}, "adiabatic_electron_affinity": {"eV": {"ωB97M-V": 1.82, "PBE0-D3(BJ)": 1.69, "r²SCAN-D4": 1.6, "B2GP-PLYP-D3(BJ)": 1.61, "CCSD(T)": 1.68}, "agreement": "They agree on its sign, and span 0.22 eV (12% of ωB97M-V's).", "of_which_eV": {"zero-point": 0.02, "spin–orbit": 0.0}}, "anion's_vertical_detachment_energy": {"eV": {"ωB97M-V": 2.32, "PBE0-D3(BJ)": 2.2, "r²SCAN-D4": 2.06, "B2GP-PLYP-D3(BJ)": 2.1, "CCSD(T)": 2.16}, "agreement": "They agree on its sign, and span 0.26 eV (11% of ωB97M-V's).", "of_which_eV": {"spin–orbit": 0.0}}, "the_ion's_relaxation_from_the_neutral's_structure_in_ωB97M-V_eV": -0.5, "the_extra_electron's_orbital_in_the_relaxed_anion_in_ωB97M-V": {"percent_on": {"Zr 4d": 70, "Br 4p": 9, "Cl 3p": 7, "Zr 5s": 5, "beyond the free atoms' filled and partly filled shells": 8}, "rms_radius_Å": 1.7, "without_that_electron_it_is_a": "singlet"}}, "breaking": {"a_threshold_is": "The least energy that an electron has to bring, for two parts at rest in their lowest forms. An ion can appear later than that, since no barrier or rate of breaking is calculated, and attachment happens only at the molecule's resonances, which aren't calculated either. A negative threshold means that the step gives out energy. To break a bond into neutrals or an ion pair, an electron usually has to excite the molecule first, which can take several eV more than the energy given. Only the breaks that are listed were calculated, and another, such as one within a ligand or the loss of H2 or HX, may need less.", "breaks": [{"parts": [{"species": "ZrClBr2", "name": "dibromochlorozirconium", "spins": {"ZrClBr2": "doublet", "ZrClBr2⁺": "singlet", "ZrClBr2⁻": "triplet"}, "in_ωB97M-V_eV": {"adiabatic ionisation energy": 7.79, "adiabatic electron affinity": 1.5}}, {"species": "Cl", "name": "chlorine atom", "spins": {"Cl": "doublet", "Cl⁺": "triplet", "Cl⁻": "singlet"}, "in_ωB97M-V_eV": {"adiabatic ionisation energy": 12.99, "adiabatic electron affinity": 3.59}}], "thresholds": [{"bond dissociation energy at 0 K": "ZrCl2Br2 → ZrClBr2 + Cl", "eV": {"ωB97M-V": 4.84, "PBE0-D3(BJ)": 4.85, "r²SCAN-D4": 4.93, "B2GP-PLYP-D3(BJ)": 4.94, "CCSD(T)": 4.87}, "agreement": "They agree on its sign, and span 0.10 eV (2% of ωB97M-V's).", "of_which_eV": {"zero-point": -0.04, "spin–orbit": -0.04}}, {"dissociative ionisation": "e⁻ + ZrCl2Br2 → ZrClBr2⁺ + Cl + 2 e⁻", "eV": {"ωB97M-V": 12.63, "PBE0-D3(BJ)": 12.54, "r²SCAN-D4": 12.58, "B2GP-PLYP-D3(BJ)": 12.61, "CCSD(T)": 12.63}, "agreement": "They agree on its sign, and span 0.09 eV (1% of ωB97M-V's).", "of_which_eV": {"zero-point": -0.03, "spin–orbit": -0.04}, "dissociation_energy_of_ZrCl2Br2⁺_into_these_in_ωB97M-V_eV": 2.18}, {"dissociative ionisation": "e⁻ + ZrCl2Br2 → ZrClBr2 + Cl⁺ + 2 e⁻", "eV": {"ωB97M-V": 17.82, "PBE0-D3(BJ)": 17.83, "r²SCAN-D4": 17.96, "B2GP-PLYP-D3(BJ)": 17.83, "CCSD(T)": 17.77}, "agreement": "They agree on its sign, and span 0.19 eV (1% of ωB97M-V's).", "of_which_eV": {"zero-point": -0.04, "spin–orbit": -0.01}, "dissociation_energy_of_ZrCl2Br2⁺_into_these_in_ωB97M-V_eV": 7.37}, {"dissociative attachment": "e⁻ + ZrCl2Br2 → ZrClBr2⁻ + Cl", "eV": {"ωB97M-V": 3.34, "PBE0-D3(BJ)": 3.38, "r²SCAN-D4": 3.5, "B2GP-PLYP-D3(BJ)": 3.56, "CCSD(T)": 3.44}, "agreement": "They agree on its sign, and span 0.22 eV (7% of ωB97M-V's).", "of_which_eV": {"zero-point": -0.06, "spin–orbit": -0.04}, "dissociation_energy_of_ZrCl2Br2⁻_into_these_in_ωB97M-V_eV": 5.16}, {"dissociative attachment": "e⁻ + ZrCl2Br2 → ZrClBr2 + Cl⁻", "eV": {"ωB97M-V": 1.25, "PBE0-D3(BJ)": 1.33, "r²SCAN-D4": 1.36, "B2GP-PLYP-D3(BJ)": 1.43, "CCSD(T)": 1.35}, "agreement": "They agree on its sign, and span 0.18 eV (14% of ωB97M-V's).", "of_which_eV": {"zero-point": -0.04, "spin–orbit": 0.0}, "dissociation_energy_of_ZrCl2Br2⁻_into_these_in_ωB97M-V_eV": 3.07}, {"ion pair": "e⁻ + ZrCl2Br2 → ZrClBr2⁺ + Cl⁻ + e⁻", "eV": {"ωB97M-V": 9.04, "PBE0-D3(BJ)": 9.02, "r²SCAN-D4": 9.01, "B2GP-PLYP-D3(BJ)": 9.1, "CCSD(T)": 9.11}, "agreement": "They agree on its sign, and span 0.10 eV (1% of ωB97M-V's).", "of_which_eV": {"zero-point": -0.03, "spin–orbit": 0.0}}]}, {"parts": [{"species": "ZrCl2Br", "name": "bromodichlorozirconium", "spins": {"ZrCl2Br": "doublet", "ZrCl2Br⁺": "singlet", "ZrCl2Br⁻": "singlet"}, "in_ωB97M-V_eV": {"adiabatic ionisation energy": 7.84, "adiabatic electron affinity": 1.46}}, {"species": "Br", "name": "bromine atom", "spins": {"Br": "doublet", "Br⁺": "triplet", "Br⁻": "singlet"}, "in_ωB97M-V_eV": {"adiabatic ionisation energy": 11.71, "adiabatic electron affinity": 3.23}}], "thresholds": [{"bond dissociation energy at 0 K": "ZrCl2Br2 → ZrCl2Br + Br", "eV": {"ωB97M-V": 4.08, "PBE0-D3(BJ)": 4.2, "r²SCAN-D4": 4.29, "B2GP-PLYP-D3(BJ)": 4.31, "CCSD(T)": 4.19}, "agreement": "They agree on its sign, and span 0.23 eV (6% of ωB97M-V's).", "of_which_eV": {"zero-point": -0.04, "spin–orbit": -0.15}}, {"dissociative ionisation": "e⁻ + ZrCl2Br2 → ZrCl2Br⁺ + Br + 2 e⁻", "eV": {"ωB97M-V": 11.92, "PBE0-D3(BJ)": 11.95, "r²SCAN-D4": 12.0, "B2GP-PLYP-D3(BJ)": 12.06, "CCSD(T)": 12.01}, "agreement": "They agree on its sign, and span 0.14 eV (1% of ωB97M-V's).", "of_which_eV": {"zero-point": -0.02, "spin–orbit": -0.15}, "dissociation_energy_of_ZrCl2Br2⁺_into_these_in_ωB97M-V_eV": 1.47}, {"dissociative ionisation": "e⁻ + ZrCl2Br2 → ZrCl2Br + Br⁺ + 2 e⁻", "eV": {"ωB97M-V": 15.79, "PBE0-D3(BJ)": 15.95, "r²SCAN-D4": 16.1, "B2GP-PLYP-D3(BJ)": 15.98, "CCSD(T)": 15.87}, "agreement": "They agree on its sign, and span 0.31 eV (2% of ωB97M-V's).", "of_which_eV": {"zero-point": -0.04, "spin–orbit": -0.2}, "dissociation_energy_of_ZrCl2Br2⁺_into_these_in_ωB97M-V_eV": 5.34}, {"dissociative attachment": "e⁻ + ZrCl2Br2 → ZrCl2Br⁻ + Br", "eV": {"ωB97M-V": 2.62, "PBE0-D3(BJ)": 2.87, "r²SCAN-D4": 2.95, "B2GP-PLYP-D3(BJ)": 2.99, "CCSD(T)": 2.76}, "agreement": "They agree on its sign, and span 0.37 eV (14% of ωB97M-V's).", "of_which_eV": {"zero-point": -0.05, "spin–orbit": -0.15}, "dissociation_energy_of_ZrCl2Br2⁻_into_these_in_ωB97M-V_eV": 4.44}, {"dissociative attachment": "e⁻ + ZrCl2Br2 → ZrCl2Br + Br⁻", "eV": {"ωB97M-V": 0.85, "PBE0-D3(BJ)": 0.94, "r²SCAN-D4": 0.96, "B2GP-PLYP-D3(BJ)": 1.08, "CCSD(T)": 0.93}, "agreement": "They agree on its sign, and span 0.23 eV (27% of ωB97M-V's).", "of_which_eV": {"zero-point": -0.04, "spin–orbit": 0.01}, "dissociation_energy_of_ZrCl2Br2⁻_into_these_in_ωB97M-V_eV": 2.67}, {"ion pair": "e⁻ + ZrCl2Br2 → ZrCl2Br⁺ + Br⁻ + e⁻", "eV": {"ωB97M-V": 8.69, "PBE0-D3(BJ)": 8.69, "r²SCAN-D4": 8.67, "B2GP-PLYP-D3(BJ)": 8.83, "CCSD(T)": 8.75}, "agreement": "They agree on its sign, and span 0.16 eV (2% of ωB97M-V's).", "of_which_eV": {"zero-point": -0.02, "spin–orbit": 0.0}}]}], "notes": ["In ωB97M-V the lowest dissociative ionisation here is e⁻ + ZrCl2Br2 → ZrCl2Br⁺ + Br + 2 e⁻, at 11.92 eV. It's the lowest in the other methods too.", "In ωB97M-V the lowest dissociative attachment here is e⁻ + ZrCl2Br2 → ZrCl2Br + Br⁻, at 0.85 eV. It's the lowest in the other methods too."]}, "structures": [{"species": "ZrCl2Br2", "spin": "singlet", "starts_relaxed": {"by the learned potential": 16, "by DFT": 5}, "in_ωB97X-D3(BJ)": {"parts": [{"part": "Zr", "count": 1, "Hirshfeld_charge_e": 0.56}, {"part": "Cl", "count": 2, "distances_Å": {"Zr–Cl": 2.309}, "Hirshfeld_charge_e": -0.15}, {"part": "Br", "count": 2, "distances_Å": {"Zr–Br": 2.455}, "Hirshfeld_charge_e": -0.13}], "angles_degrees": {"Br–Zr–Br": [109], "Br–Zr–Cl": [109, 110], "Cl–Zr–Cl": [109]}, "zero_point_energy_eV": 0.119, "harmonic_wavenumbers_cm⁻¹": "68 81 89 93 100 285 338 425 441", "atoms_Å": "Zr 0.000 0.000 0.000; Cl 0.443 -2.108 -0.831; Cl -2.263 0.199 0.416; Br 0.682 1.691 -1.644; Br 1.251 0.343 2.085"}}, {"species": "ZrCl2Br2⁺", "spin": "doublet", "⟨S²⟩_in_ωB97M-V": 0.76, "starts_relaxed": {"by the learned potential": 22, "by DFT": 9}, "in_ωB97X-D3(BJ)": {"parts": [{"part": "Zr", "count": 1, "Hirshfeld_charge_e": 0.75, "Hirshfeld_spin": -0.01}, {"part": "Cl", "count": 2, "distances_Å": {"Zr–Cl": 2.263}, "Hirshfeld_charge_e": -0.04, "Hirshfeld_spin": 0.0}, {"part": "Br", "count": 2, "distances_Å": {"Zr–Br": 2.532}, "Hirshfeld_charge_e": 0.17, "Hirshfeld_spin": 0.5}], "angles_degrees": {"Br–Zr–Br": [71], "Br–Zr–Cl": [116], "Cl–Zr–Cl": [115]}, "zero_point_energy_eV": 0.116, "harmonic_wavenumbers_cm⁻¹": "54 60 71 93 130 222 291 463 491", "atoms_Å": "Zr 0.000 0.000 0.000; Cl 0.563 -2.056 -0.760; Cl -2.202 0.309 0.419; Br 1.195 1.952 -1.084; Br 1.604 1.036 1.664"}}, {"species": "ZrCl2Br2⁻", "spin": "doublet", "⟨S²⟩_in_ωB97M-V": 0.75, "starts_relaxed": {"by the learned potential": 22, "by DFT": 10}, "in_ωB97X-D3(BJ)": {"parts": [{"part": "Zr", "count": 1, "Hirshfeld_charge_e": 0.31, "Hirshfeld_spin": 0.83}, {"part": "Cl", "count": 2, "distances_Å": {"Zr–Cl": 2.413}, "Hirshfeld_charge_e": -0.33, "Hirshfeld_spin": 0.04}, {"part": "Br", "count": 2, "distances_Å": {"Zr–Br": 2.57}, "Hirshfeld_charge_e": -0.33, "Hirshfeld_spin": 0.05}], "angles_degrees": {"Br–Zr–Br": [125], "Br–Zr–Cl": [102], "Cl–Zr–Cl": [128]}, "zero_point_energy_eV": 0.096, "harmonic_wavenumbers_cm⁻¹": "40 77 80 81 85 222 276 330 362", "atoms_Å": "Zr 0.000 0.000 0.000; Cl 0.812 -2.070 -0.938; Cl -2.282 0.622 0.478; Br 0.617 1.679 -1.844; Br 1.022 -0.069 2.356"}}], "notes_on_the_results": {"doubts": ["The singlet of ZrClBr2⁻ lies too close to its triplet to be sure of its spin.", "The methods disagree on the spin of ZrCl2Br⁻: the triplet is lower in PBE0-D3(BJ) and r²SCAN-D4, by up to 0.07 eV. The relaxed ZrCl2Br⁻ is taken as the singlet in every method.", "In ωB97M-V, ZrCl2Br⁻ is a mixture of spins (⟨S²⟩ is 0.33, against 0.00 for a pure singlet), and no energy is corrected for that."]}, "run_times": ["search over shapes, conformers and spins, with the learned potential OrbMol-v2, 2 runs (4 to 5 atoms): 10 to 11 s each on 4 vCPUs (Intel Xeon).", "ωB97X-D3(BJ) relaxations of a neutral species, with its vibrations, and its single points in four functionals and with spin–orbit coupling, and its ions at that structure, its Hartree–Fock orbitals and its dipole in small fields, in PySCF (5 atoms): 862 s on 8 vCPUs (AMD EPYC).", "CCSD(T) in a quadruple-zeta basis, in PySCF, 18 runs (4 to 5 atoms): 97 to 2,617 s each on 16 vCPUs (AMD EPYC, Intel Xeon).", "search over the ions' shapes, conformers and spins, with the learned potential OrbMol-v2, 3 runs (4 to 5 atoms): 17 to 19 s each on 4 vCPUs (AMD EPYC).", "ωB97X-D3(BJ) relaxations of a cation, with its vibrations, and its single points in four functionals and with spin–orbit coupling, in PySCF (5 atoms): 1,303 s on 8 vCPUs (AMD EPYC).", "ωB97X-D3(BJ) relaxations of an anion, with its vibrations, and its single points in four functionals and with spin–orbit coupling, in PySCF (5 atoms): 985 s on 8 vCPUs (AMD EPYC).", "ωB97X-D3(BJ) relaxations of a neutral species, with its vibrations, and its single points in four functionals and with spin–orbit coupling, and its ions at that structure, its Hartree–Fock orbitals and its dipole in small fields, in PySCF, 4 runs (1 to 4 atoms): 18 to 1,439 s each on 4 vCPUs (AMD EPYC).", "ωB97X-D3(BJ) relaxations of a cation, with its vibrations, and its single points in four functionals and with spin–orbit coupling, in PySCF, 4 runs (1 to 4 atoms): 14 to 622 s each on 4 vCPUs (AMD EPYC, Intel Xeon).", "ωB97X-D3(BJ) relaxations of an anion, with its vibrations, and its single points in four functionals and with spin–orbit coupling, in PySCF, 4 runs (1 to 4 atoms): 13 to 2,150 s each on 4 vCPUs (AMD EPYC).", "CCSD(T) in a quadruple-zeta basis, in PySCF, 6 runs (1 atoms): 6 to 16 s each on 4 vCPUs (AMD EPYC)."]}